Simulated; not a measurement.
{"formula": "Sc2PtAuGe2", "space_group": "P3m1", "property": "Mössbauer parameters", "of": {"nucleus": "197Au"}, "method": {"name": "r²SCAN", "program": "dft", "known_error": "Those of linear gold(I) were 11 to 38% too small, and those of square-planar gold(III) up to 1.9 mm/s off, most of all where the measured one is near zero."}, "notes": ["Spin–orbit coupling is left out, which can move the gradients at and beside Pt and Au. In our tests it moved some heavy elements' by next to nothing, and Bi's in Bi₂Se₃ by over half.", "The line was fitted to shifts from −1.47 to +2.45 mm/s, so one outside that range may be further off."], "values": {"sites": {"Au": {"isomer_shift_mm_per_s": null, "quadrupole_splitting_mm_per_s": 0.97, "Vzz_1e21_V_per_m2": 9.17, "asymmetry": 0, "Vzz_axis": "along c (towards a neighbouring Ge)"}}}, "structure": {"cell": {"a": 4.28, "c": 6.838}, "sites": [["Sc", "1a", 0, 0, 0], ["Sc", "1a", 0, 0, 0.4824], ["Pt", "1b", "1/3", "2/3", 0.189], ["Au", "1c", "2/3", "1/3", 0.6895], ["Ge", "1b", "1/3", "2/3", 0.7967], ["Ge", "1c", "2/3", "1/3", 0.2763]], "relaxed_in": "r²SCAN", "starting_structure": "a calculated one from the Open Quantum Materials Database"}, "ground_state": {"method": "r²SCAN", "program": "dft", "energy_above_hull_meV_per_atom": 2, "magnetic_order": "none"}, "notes_on_the_results": {"notes": ["The parameters are for atoms at rest. Velocities are for the γ ray of 77.3 keV. The splitting has the sign of eQVzz, for the ground level's tabulated quadrupole moment Q of +547 mb (Stone, IAEA, INDC(NDS)-0833, 2021).", "At Au the isomer shift comes out as +3.86 mm/s.", "By Löwdin's projections in the DFT code, Au's d orbitals hold 9.55 electrons, and dxy + dx²−y² − (dxz + dyz)/2 − dz² is −0.06, with z along the axis of Vzz. These counts move charge from anions to cations, so they compare only between sites with like neighbours, and to about 0.03 electron. A positive imbalance makes Vzz more positive, but uneven p orbitals, which aren't counted, often outweigh it.", "The isomer shift is against a source in Pt, from the density at the nucleus by a straight line that is fitted to the measured shifts of 12 sites. It misses those by nearly a fifth of their range, so the shift isn't given as a value."]}, "run_times": {"this_property": ["r²SCAN single point with electric field gradients (6 atoms, 4,356 k-points): 67 s on 4 vCPUs (Intel Xeon).", "r²SCAN single point with electric field gradients on a coarser k-mesh as a check (6 atoms, 2,250 k-points): 82 s on 4 vCPUs (Intel Xeon).", "r²SCAN single point (6 atoms, 972 k-points): 29 s on 4 vCPUs (AMD EPYC).", "Together these used 12 vCPU-minutes."]}}